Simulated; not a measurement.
{"formula": "LiBa3Ir2O9", "space_group": "P6_3/mmc", "property": "orbital make-up of the electronic states", "method": {"name": "r²SCAN, with Löwdin's projections of the states", "program": "our DFT code", "known_error": "In our tests on 61 crystals, our DFT code and VASP agreed within 0.05 eV on a centre and 1 point on a share nine times in ten, but another choice of orbitals often changes a share by 10 to 60% of itself, and typically moves a centre by 0.1 eV, or by 0.3 for an early metal's d and 0.7 for a metal's p."}, "notes": ["Our DFT code projects the states on free atoms' orbitals, made orthogonal by Löwdin's method, and our own script averages over energy, so counts and shares are approximate.", "A shell's centre is the mean energy of the middle 80% of its filled states, over all its element's atoms, and its marks are the means around their 10% and 90% points. Its count includes its share of the bonds, so a formally empty shell has one too.", "What a shell has below the lowest energy that is counted, as in the 2s bands of N, O and F, is left out, so its count can be short.", "Energies are from the valence-band top, and states are counted down to −12 eV, or −17 for Ba 5p. A shell may have gaps between its marks, so its centre is a mean and needn't be a level. Weight in a distant band can pull a mark far out, and the centre too.", "The shares of the highest filled and the lowest empty state are means over any states that are degenerate with them. Those within 0.3 eV can differ, since a flatter band nearby can outweigh that state.", "The rest of the states lies in shells that aren't named, such as most elements' outer s, or in no orbital, as between the atoms. Most metals' empty p shells aren't projected on, so their neighbours' counts and shares take in part of that weight.", "The empty d shell of Ba is projected on for the shares, and not for the counts.", "The d shell of Ba is wide enough to take in part of the neighbours' states, so its weight in the filled states can be too high.", "These states are calculated without spin–orbit coupling, which would split Ba 5p and Ir 5d, and could mix or swap the make-up of the band edges.", "The remaining notes are on the crystal's structure and ground state.", "With spin–orbit coupling a gap in r²SCAN is usually too narrow, so it needn't be nearer the real one than the gap without.", "The magnetic orders were compared without spin–orbit coupling, which is strong on Ir, and can change which is lowest.", "r²SCAN can choose the wrong magnetic order, or give one to a crystal that really has none."], "caution": "The crystal's structure or ground state is in some doubt; see the notes after the results.", "structure": {"cell": {"a": 5.795, "c": 14.269}, "sites": [["Li", "2a", 0, 0, 0], ["Ba", "2b", 0, 0, 0.25], ["Ba", "4f", "1/3", "2/3", 0.086], ["Ir", "4f", "1/3", "2/3", 0.6533], ["O", "6h", 0.5168, 0.0336, 0.25], ["O", "12k", 0.1735, 0.347, 0.5837]], "relaxed_in": "r²SCAN", "starting_structure": "a measured one from the Crystallography Open Database"}, "values": {"filled_shells": {"Ba 5p": {"electrons_per_atom": 5.9, "centre_eV": -12.08, "lower_mark_eV": -12.4, "upper_mark_eV": -11.0}, "Ir 5d": {"electrons_per_atom": 6.2, "centre_eV": -5.22, "lower_mark_eV": -7.3, "upper_mark_eV": -0.8}, "O 2p": {"electrons_per_atom": 5.0, "centre_eV": -3.74, "lower_mark_eV": -6.7, "upper_mark_eV": -1.6}}, "shares_within_0.3_eV_of_the_valence_band_top_percent": {"Ir 5d": 49, "O 2p": 43, "Ba 5d": 5, "the rest": 3}, "shares_within_0.3_eV_of_the_conduction_band_bottom_percent": {"Ir 5d": 48, "O 2p": 45, "Ba 5d": 4, "the rest": 2}, "shares_of_the_highest_filled_state_percent": {"Ir 5d": 47, "O 2p": 45, "Ba 5d": 4, "the rest": 3}, "shares_of_the_lowest_empty_state_percent": {"Ir 5d": 47, "O 2p": 46, "Ba 5d": 3, "the rest": 4}}, "ground_state": {"method": "r²SCAN", "program": "our DFT code", "energy_above_hull_meV_per_atom": 0, "magnetic_order": "antiferromagnetic", "kind_of_order_is_decided_in_this_method": false}, "notes_on_the_results": {"notes": ["The highest energy at which Ba 5p holds most of the states is −11.76 eV, and the next band begins 3.90 eV above that.", "The remaining notes are on the crystal's structure and ground state.", "The magnetic order is undecided, since the states that were compared may fill their orbitals differently.", "In its magnetic order, a distortion strains the crystal by up to 0.5% and shifts atoms by up to 0.07 Å, which is averaged out in the structure that is given.", "Without a U, the gap in r²SCAN of a compound with moments on an open d shell can be several times too narrow."]}, "run_times": {"this_property": ["Our DFT code, r²SCAN single point with density of states, 2 runs (60 atoms, 45 k-points, 240-point k-mesh for the density of states, spin-polarised): 6.6 to 8.8 min each on 16 vCPUs (AMD EPYC).", "Of these, the runs added for the analysis of the shells (methods run: r²SCAN) used 2.3 vCPU-hours.", "Of these, the runs added for the analysis of the band edges (methods run: r²SCAN) used 1.8 vCPU-hours.", "A calculation may also rest on runs that weren't added for it."]}}